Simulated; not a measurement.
{"step": "cyclo[C(CH3)(SiI3)CHCHCHCH]* → (MeCp)* + SiI3*", "abbreviations": {"MeCp": "methylcyclopentadienyl, C6H7"}, "face": "ScSi(010)", "about": "Part of a network of reactions for the thermal atomic layer deposition of ScSi on itself. The slab was cut from the crystal at rev-vdW-DF2's lattice (a = 3.975, b = 9.870, c = 3.658 Å), and is 7.6 Å thick, with its lowest 50% of atoms held and Sc and Si outermost. In rev-vdW-DF2 it had the lowest surface energy of 26 endings of 9 low-index faces that aren't polar, each in its smallest cell, at chemical potentials midway between those of the film's equilibria with its two neighbouring solids. In rev-vdW-DF2's tests of this slab with Cl, CO and an adatom, a finer k-mesh than the energies' moved an energy of adsorption by up to 0.01 eV (0.6%), a wider cell (where the site was the same) by 0.007 eV (0.3%), and more held layers by 0.02 eV (1.1%), where the percentages are of those energies' mean size. Its low work function can bring the program's warning of density in the vacuum, but 7.5 Å more vacuum moved the energies of HN(CH₃)₂, CH₃ and Br by at most 0.001 eV (0.1% of their binding).", "method": "Plane-wave PAW DFT in our DFT code. rev-vdW-DF2 made the structures and vibrations, from starts that learned potentials proposed, and r²SCAN+rVV10, optB88-vdW and RPBE are single points on those structures. optB88-vdW is close kin to rev-vdW-DF2, so their agreement shows little, and RPBE has no dispersion, so it binds large fragments too weakly. A star marks what is adsorbed. Each fragment is alone in its cell on a clean face, where a film that grows is crowded and rough. Energies are electronic, with no zero-point energy unless they say so. The slab is Sc44Si44, with its lowest 44 atoms held, in a cell of 1.60 nm² by 27.5 Å, with a dipole correction. Its k-mesh is 2×2 shifted for structures and 2×2 shifted for energies, which are extrapolated from a Gaussian smearing of 0.2 eV. Each energy had a search for lower electronic states. rev-vdW-DF2's also tested for a magnet, and the other methods have spin only where it found one. Wavenumbers are with the slab held still, so by the reduced mass the stretch of a bond to one of its atoms is too low, by up to about half where that atom is much the lighter. Reactants and products are each at their lowest found, and apart, from runs that aren't among those timed here. For a metal complex that any cycle doses, a whole silane, H2, O2, O3 and N2O, that is only among the forms in which it lands from the gas. Free molecules and solids were relaxed in rev-vdW-DF2 too, in cells and meshes of their own, and each method has one cutoff for them and the slab. Atoms count as bonded within 1.22 times the sum of their covalent radii plus 0.1 Å, and hollows of different stacking aren't told apart.", "search": "The learned potential PET-MAD began 18 scans and 40 guesses with the bonds half made, and refined the lowest. DFT tried 1 of the lowest paths, and a lower one may exist. Moves between sites and conformers are taken to be faster than the step. One calculator jumped between all these structures, which is the likely cause of any warning on its trajectory's energy.", "known_errors": ["Against 15 barriers of small molecules on Ru, Rh, Ir and NiAl, derived from measurements (three are those of functionals that match molecular beams, one of them RPBE), the mean absolute error was 0.41 eV (46% of the mean size) in rev-vdW-DF2, 0.50 (55%) in r²SCAN+rVV10, 0.35 (39%) in optB88-vdW and 0.16 (18%) in RPBE. On average rev-vdW-DF2 put the 7 from the gas 0.56 eV (77%) too low, the 5 splittings on the surface 0.29 eV (31%) too low and the 3 recombinations 0.28 eV (22%) too high. In rev-vdW-DF2, 29 differences between them of over 0.2 eV (0.87 on average) were 58% off, and 86% had the right sign. So rev-vdW-DF2 missed our pass mark (0.2 eV and 25%, with differences under 50% off and 85% right in sign). RPBE met it. Trends between faces are barely tested. No measured case had a halogen, a precursor or a large ligand, or was on Mo or a silicide.", "A random 162 steps were searched again on PET-MAD alone, about three times as hard and from another seed. In rev-vdW-DF2 its top was over 0.1 eV lower (about 14% of a typical barrier) in 24, and that much higher in 11. Only 10 of the lower ones were converged saddles that lead to the products, and those were at most 0.5 eV lower.", "As a test of the program alone, VASP made r²SCAN+rVV10 single points on the same structures for 1099 steps of smaller fragments without spin. Its barriers differed from our DFT code's by a mean 0.004 eV (0.6% of their mean size), and by at most 0.03."], "outcome": "On the lowest proposed path DFT couldn't converge this step's saddle, so the barrier is only an estimate, which may be too high or too low. The top is no stationary point: DFT relaxed it with its reacting coordinates held where PET-MAD's path was highest, and with springs on any other bond within the adsorbate that was about to part. Its distances from the slab were held too, as a first relaxation slid away from that point or was otherwise unsound. ", "in_rev-vdW-DF2": {"apart": {"(MeCp)*": "C to 1 Sc (×6)", "SiI3*": "I to 2 Sc; Si to 1 Sc; I to 1 Sc"}, "at_the_top": {"bonds_to_the_slab_Å": {"C1–Sc(s)": [2.69], "H2–Sc(s)": [2.27], "I7–Sc(s)": [2.96], "C10–Sc(s)": [2.48], "C12–Sc(s)": [2.66]}, "own_bonds_Å": {"C1–C5": 1.53, "C5–Si6": 1.98, "Si6–I7": 3.0, "Si6–I8": 2.52, "Si6–I9": 2.56, "C5–C10": 1.5, "C10–C12": 1.4, "C12–C14": 1.42, "C5–C16": 1.48, "C14–C16": 1.38}, "bader_charge_e": -1.19, "bader_charges_e": {"C1": -0.05, "C5": -0.46, "Si6": 1.21, "I7": -0.56, "I8": -0.44, "I9": -0.43, "C10": -0.23, "C12": -0.16, "C14": -0.04, "C16": -0.07}, "work_function_eV": {"clean": 2.94, "with_it": 4.31}, "d_band_centre_of_the_bonded_atoms_when_clean_eV": 1.38, "largest_move_of_a_slab_atom_Å": 0.2, "wavenumbers_cm-1": "27i 6i 17 18 23 34 39 49 65 72 78 96 121 169 220 224 272 297 361 397 443 558 564 583 680 719 748 801 868 873 928 1013 1039 1056 1082 1149 1189 1248 1301 1359 1385 1410 1456 1490 2761 2865 2983 3033 3074 3113 3130", "structure_Å": "C1 0.00 0.00 2.66; H2 -0.80 -0.48 2.06; H3 0.93 0.22 2.09; H4 0.28 -0.71 3.45; C5 -0.59 1.29 3.25; Si6 0.87 1.95 4.41; I7 3.50 1.35 3.10; I8 1.07 0.49 6.46; I9 0.53 4.43 4.95; C10 -0.95 2.46 2.40; H11 -0.19 3.08 1.93; C12 -2.19 2.96 2.82; H13 -2.60 3.94 2.57; C14 -2.73 2.07 3.80; H15 -3.69 2.18 4.29; C16 -1.80 1.08 4.06; H17 -1.92 0.25 4.76; Sc(s) 0.24 -0.60 0.05; Sc(s) 3.23 1.51 0.15; Sc(s) -2.08 2.54 0.19"}}, "notes": ["cyclo[C(CH3)(SiI3)CHCHCHCH]* has no energy, as it relaxed to cyclo[C(CH3)CH(SiI2)CHCHCH]* + I*.", "Whatever has over nine atoms other than H is in a wider cell than the rest. Each energy is taken against its own cell's clean slab."], "doubts": ["Some of these results are doubtful; see the notes after them."], "notes_on_the_results": {"doubts": ["On PET-MAD the molecule broke as it landed in 80 of 112 tries, so it probably also has a faster way to split than this one."]}, "run_times": ["a search for a fragment's poses with the learned potential PET-MAD (105 atoms): 1,550 s on 16 vCPUs (AMD EPYC).", "a search for a step's saddles with the learned potential PET-MAD (105 atoms): 2,491 s on 16 vCPUs (Intel Xeon).", "rev-vdW-DF2 search for a saddle and its ends in our DFT code, with the learned potential PET-MAD choosing the steps (105 atoms): 1,439 s on 16 vCPUs (AMD EPYC).", "rev-vdW-DF2 relaxation of a slab in our DFT code (88 atoms): 95 s on 16 vCPUs (Intel Xeon).", "rev-vdW-DF2 single point on a slab in our DFT code, with a search for lower electronic states, 3 runs (88 to 105 atoms): 34 to 823 s each on 16 vCPUs (AMD EPYC, Intel Xeon).", "r²SCAN+rVV10 single point on a slab in our DFT code, with a search for lower electronic states, 2 runs (88 to 105 atoms): 173 to 181 s each on 16 vCPUs (AMD EPYC, Intel Xeon).", "optB88-vdW single point on a slab in our DFT code, with a search for lower electronic states, 2 runs (88 to 105 atoms): 49 to 65 s each on 16 vCPUs (AMD EPYC).", "RPBE single point on a slab in our DFT code, with a search for lower electronic states, 2 runs (88 to 105 atoms): 48 to 54 s each on 16 vCPUs (Intel Xeon).", "rev-vdW-DF2 relaxation of a held top in our DFT code, with the learned potential PET-MAD choosing the steps (105 atoms): 264 s on 16 vCPUs (Intel Xeon).", "rev-vdW-DF2 force constants of an adsorbate by finite differences in our DFT code, 3 runs (105 atoms): 840 to 2,460 s each on 16 vCPUs (AMD EPYC, Intel Xeon)."]}